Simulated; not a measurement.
{"defect": "a vacancy of N", "place": "1.3 Å into the amorphous Si₃N₄ from interface 2, GaN(1-100) under Si₃N₄", "stack": "Si₃N₄ on GaN(1-100)", "series": ["the N vacancy in a stack of Si₃N₄ on GaN(1-100), by its depth at interface 2, GaN(1-100) under Si₃N₄"], "model": "The clean cell has 298 atoms and is 12.7 × 10.4 Å in the plane. It repeats 13 Å of GaN and 11 Å of amorphous Si₃N₄, with no vacuum. In the plane the GaN has r²SCAN's lattice constant (a = 3.184 Å). The film is one small, fully bonded network of about 2.8 g/cm³, which stands in for the glass. 10% of its atoms are H, which its band edges and permittivity leave out. Each face has seven Ga–N and seven N–Si bonds to the film. In r²SCAN the highest filled level, which lies mostly on N in the film, is 0.8 eV over the channel's valence edge. One H bridges Ga and Si. The cell is one of 48 networks that were annealed by switching bonds under a model of springs, with 18 H atoms on chosen sorts of site. The learned potential PET-MAD relaxed the lowest, and r²SCAN chose among eight for a low energy, a clean gap, a small field in the channel and a usual density. The cell was aged until 47 anneals and pushes with PET-MAD proposed nothing that r²SCAN put 0.01 eV lower. r²SCAN then relaxed its atoms and its period. A real interface has many local structures, and this is only one.", "method": "Plane-wave PAW DFT in our DFT code, with waves that fade out about a cutoff of 510 eV and end at 561, the one k-point (¼, ¼, ¼) and 0.01 eV of Gaussian smearing. The meta-GGA r²SCAN and the screened hybrid HSE06 each relaxed all the atoms, at a fixed lattice. The learned potential PET-MAD, which knows no charge, relaxed 72 starts near this site and proposed 20 forms. Rough neutral single points, and then the relaxed states' orbitals, suggested which charges could be stable with the Fermi level between about 0.0 and 4.8 eV on HSE06's scale below. No charge past ±4 was tried, nor past ±2 in a cell that differs from the clean one only by an O atom or an added H. r²SCAN relaxed the likeliest forms, and some that were built by rule, with the charge +3, +2, +1, 0 or −1. In each charge that it held, it also relaxed any new form among the lowest two that another learned potential found from those forms and 32 or more distortions. That search had two rounds, whose starts and forms are counted together, repeats included. The second had more and other distortions, and handed up to twice as many forms to r²SCAN. HSE06 relaxed the lowest of them and further starts, with the charge +3, +2, +1, 0 or −1. Each charge's lowest state was then solved again, in every functional, with a free spin and a search for lower electronic states. A charge counts only if it stays at the defect. Its periodic images are removed by this study's own solution of Komsa and Pasquarello's model, with a Gaussian charge and a fitted dipole between layers of calculated permittivity, lined up at the far atoms. As a check, HSE06 relaxed each state again in a cell of twice the area, without that search. A layer's band edges are calculated apart, in the same functional on a k-mesh, and lined up by the potential at its inner atoms. They are the bulk material's, and lack a thin layer's confinement, though a monolayer's are those of the lone sheet. A crystal's have r²SCAN's shift from spin–orbit coupling, which nothing else has, and a glass's lie in the tails of its bands. No energy has vibrations or temperature.", "known_errors": "Against 10 measured levels of dangling bonds at Si and SiC under SiO₂, HSE06 was 0.58 eV off on average (28% of the gap). That failed our check, as it did no better between like cases than predicting no change. On Si its +1/0 levels were on average 0.31 eV too low (28%), and its 0/−1 levels 0.13 eV too high (12%). On SiC those of a C adatom over a second-layer C, which may not be the measured centre, were 2.01 eV too high (62%). On the hollow site, which was tried afterwards, its +1/0 level was 0.43 eV too low (13%), and its 0/−1 level 0.92 eV too high (28%). Against 46 measured levels of main-group defects in bulk crystals, placed in the middle of such stacks' channels, HSE06 gave a value for 43, and was 0.13 eV off on average (7% of the gap). That missed our marks, but beat predicting no change between like cases. Against 24 measured levels of transition metals placed likewise, HSE06 was 0.18 eV off on average (13% of the gap). That passed our check. Against 9 measured levels in insulators, which are less surely assigned, HSE06 gave a value for 7, and was 0.54 eV off on average (8% of the insulator's calculated gap), mostly too low. That missed our marks, but beat predicting no change between like cases. Against 36 measured valence offsets at insulators, HSE06 was 0.73 eV off on average (36% of their size), mostly too low. That missed our marks, but beat predicting no change between like cases. HSE06's isotropic hyperfine couplings were a median of 22% from 9 measured ones. That missed our marks, but beat predicting no change between like cases. At the nitride's K centre (a dangling bond on Si with three N behind it), HSE06 had the neutral's spin on that Si, as measured, at 6 of 6 sites, and the measured negative U at 2 of 6 sites (with no value at 1). The mean of its two levels was 1.22 eV too low (27% of the gap). This is no independent check. A 4×4 k-mesh moved r²SCAN's formation energies of seven defects by up to 0.03 eV (about 1%) in a stack on Si that is 12 Å wide, and a Si vacancy's by 0.18 eV (about 5%) in one of 11 Å. The search for forms had one round unless the method says two, and it can miss a lower one, above all in a glass. After one round, a harder search put some charge over 0.1 eV lower in r²SCAN in 18 of 70 random defects, by 0.55 eV on average (19% of those formation energies) and up to 1.3. After two, a third round did so in 8 of 50 others, by 0.47 eV on average (23% of those formation energies) and up to 1.0. A state with fewer than two unpaired electrons had our DFT code's light search for lower electronic states, and its standard one lowered none of 180 such states. In 139 defects, VASP's r²SCAN levels on the same structures differed by 0.02 eV on average (0.8% of the first layer's HSE06 gap).", "notes": ["In HSE06's charge +3 and +2 one of the stack's own H atoms has left its bond (H163–Si200), which makes another defect. Its energy and levels include that reaction.", "A cell of twice the area moves HSE06's energy of charge +3 by +0.26 eV, +2 by +0.50 eV, +1 by -0.16 eV and −1 by -0.16 eV, so the values aren't converged to better than that.", "The defect may have further levels in its own layer's wider gap, since a charge whose orbital lies in the bands of GaN can't be kept on it here.", "A level within about 1 eV of an edge of amorphous Si₃N₄ may be that of a carrier which the glass traps by itself, beside the defect.", "In HSE06 the valence band of amorphous Si₃N₄ reaches into the gap of GaN, to 0.99 eV, so a level or a Fermi level under that lies in that band.", "At a level outside the gap of GaN, one of the two charges would in time give its carrier to those bands. It stays at the defect here, since this thin cell's gap is wider or its own atoms hold it."], "conventions": "Edges, levels and orbitals count from each functional's own valence edge of GaN, where that layer comes nearest to the defect. A formation energy has the Fermi level there, and exchanges atoms with N₂ molecules. Atoms keep their numbers in the clean stack. The near atoms' places count from the defect's centre, with z across the layers. Each is at its periodic image nearest that, so a bond may cross the cell's edge. An IAO charge is an atom's charge in our DFT code's intrinsic atomic orbitals. A distortion includes any shift of whole layers against each other, which so small a cell can exaggerate.", "the_site_in_the_clean_stack_in_HSE06": {"atoms": [{"atom": "N270", "bonds_angstrom": ["Si 1.724", "Si 1.746", "Si 1.839"], "bond_angles_degrees": [118.1, 120.5, 121.3], "iao_charge": -1.11}], "distances_between_its_neighbours_angstrom": [2.98, 3.11, 3.11]}, "band_edges_eV": {"HSE06": {"GaN": {"valence": 0.0, "conduction": 3.21}, "amorphous Si₃N₄": {"valence": 0.99, "conduction": 5.44}}, "HISS": {"GaN": {"valence": 0.0, "conduction": 4.06}, "amorphous Si₃N₄": {"valence": 0.93, "conduction": 6.21}}, "TASK": {"GaN": {"valence": 0.0, "conduction": 3.11}, "amorphous Si₃N₄": {"valence": 1.06, "conduction": 5.57}}, "r²SCAN": {"GaN": {"valence": 0.0, "conduction": 2.36}, "amorphous Si₃N₄": {"valence": 1.05, "conduction": 4.6}}, "G₀W₀ from HSE06, in the bulk crystal, on HSE06's scale, with no like correction to the defect's levels": {"known_error": "G₀W₀'s edges aren't shown to be better than the hybrids'. It has no vertex terms or vibrations, its gap of Si is 1.41 eV, or 26% over the 1.12 measured at room temperature, and a start from r²SCAN made seven crystals' gaps 6 to 15% narrower.", "GaN": {"valence": -0.8, "conduction": 3.11}}}, "lowest held charges as the Fermi level rises through the gap of GaN": {"HSE06": ["+3", "+1"], "HISS": ["+3", "+1"], "TASK": ["+3", "+1"], "r²SCAN": ["+3", "+1"]}, "charge_transition_levels": [{"charges": "+3/+2", "eV": {"HSE06": 1.96, "HISS": 2.32, "TASK": 1.68, "r²SCAN": 1.37}, "against GaN": {"in the gap": ["HSE06", "HISS", "TASK", "r²SCAN"]}, "in_HSE06": {"both_charges_can_be_the_lowest": false, "mass_weighted_distortion_angstrom_root_u": 2.2, "from the edges of GaN, eV": {"over_valence": 1.96, "under_conduction": 1.25}, "from the edges of amorphous Si₃N₄, eV": {"over_valence": 0.96, "under_conduction": 3.48}, "at the fixed atoms of charge +3": {"vertical_level_eV": 3.16, "relaxation_energy_eV": 1.2}, "at the fixed atoms of charge +2": {"vertical_level_eV": 0.91, "relaxation_energy_eV": 1.05}, "eV in a cell of twice the area": 2.2}}, {"charges": "+3/+1", "eV": {"HSE06": 1.91, "HISS": 2.24, "TASK": 1.56, "r²SCAN": 1.37}, "against GaN": {"in the gap": ["HSE06", "HISS", "TASK", "r²SCAN"]}, "in_HSE06": {"both_charges_can_be_the_lowest": true, "mass_weighted_distortion_angstrom_root_u": 12.4, "note": "The two charges differ in their bonds, so the distortion and any relaxation energy include that rebonding, which may have a barrier.", "from the edges of GaN, eV": {"over_valence": 1.91, "under_conduction": 1.3}, "from the edges of amorphous Si₃N₄, eV": {"over_valence": 0.91, "under_conduction": 3.53}, "eV in a cell of twice the area": 1.69}}, {"charges": "+2/+1", "eV": {"HSE06": 1.86, "HISS": 2.16, "TASK": 1.43, "r²SCAN": 1.36}, "against GaN": {"in the gap": ["HSE06", "HISS", "TASK", "r²SCAN"]}, "in_HSE06": {"both_charges_can_be_the_lowest": false, "mass_weighted_distortion_angstrom_root_u": 12.5, "note": "The two charges differ in their bonds, so the distortion and any relaxation energy include that rebonding, which may have a barrier.", "from the edges of GaN, eV": {"over_valence": 1.86, "under_conduction": 1.35}, "from the edges of amorphous Si₃N₄, eV": {"over_valence": 0.86, "under_conduction": 3.58}, "eV in a cell of twice the area": 1.19}}, {"charges": "+1/0", "eV": {"HSE06": 4.08, "HISS": 4.64, "TASK": 3.84, "r²SCAN": 3.42}, "against GaN": {"over the conduction edge": ["HSE06", "HISS", "TASK", "r²SCAN"]}, "in_HSE06": {"both_charges_can_be_the_lowest": false, "mass_weighted_distortion_angstrom_root_u": 2.6, "from the edges of GaN, eV": {"over_valence": 4.08, "under_conduction": -0.87}, "from the edges of amorphous Si₃N₄, eV": {"over_valence": 3.09, "under_conduction": 1.36}, "at the fixed atoms of charge 0": {"vertical_level_eV": 2.8, "relaxation_energy_eV": 1.27}, "eV in a cell of twice the area": 4.13}}, {"charges": "+1/−1", "eV": {"HSE06": 3.76, "HISS": 4.33, "TASK": 3.5, "r²SCAN": 3.15}, "against GaN": {"over the conduction edge": ["HSE06", "HISS", "TASK", "r²SCAN"]}, "in_HSE06": {"both_charges_can_be_the_lowest": true, "mass_weighted_distortion_angstrom_root_u": 5.9, "note": "The two charges differ in their bonds, so the distortion and any relaxation energy include that rebonding, which may have a barrier.", "from the edges of GaN, eV": {"over_valence": 3.76, "under_conduction": -0.55}, "from the edges of amorphous Si₃N₄, eV": {"over_valence": 2.77, "under_conduction": 1.68}, "eV in a cell of twice the area": 3.76}}, {"charges": "0/−1", "eV": {"HSE06": 3.44, "HISS": 4.02, "TASK": 3.15, "r²SCAN": 2.89}, "against GaN": {"over the conduction edge": ["HSE06", "TASK", "r²SCAN"], "in the gap": ["HISS"]}, "in_HSE06": {"both_charges_can_be_the_lowest": false, "note": "The two charges differ in their bonds, so the distortion and any relaxation energy include that rebonding, which may have a barrier.", "from the edges of GaN, eV": {"over_valence": 3.44, "under_conduction": -0.23}, "from the edges of amorphous Si₃N₄, eV": {"over_valence": 2.45, "under_conduction": 2.0}, "at the fixed atoms of charge −1": {"vertical_level_eV": 2.34, "relaxation_energy_eV": 1.1}, "eV in a cell of twice the area": 3.4}}], "U = E(q+1) + E(q−1) − 2E(q), in eV, by q": {"+2": {"HSE06": -0.1, "HISS": -0.16, "TASK": -0.24, "r²SCAN": -0.01}, "+1": {"HSE06": 2.22, "HISS": 2.48, "TASK": 2.41, "r²SCAN": 2.05}, "0": {"HSE06": -0.64, "HISS": -0.62, "TASK": -0.69, "r²SCAN": -0.52}}, "charge_states": [{"charge": "+3", "formation_energy_eV": {"HSE06": -4.53, "HISS": -5.31, "r²SCAN": -2.72}, "in_HSE06": {"net_spin_moment_mu_B": 0, "atoms": [{"atom": "Si215", "bonds_angstrom": {"N255": 1.664, "N11": 1.704, "N281": 1.736}, "bond_angles_degrees": [97.6, 115.6, 137.0], "iao_charge": 1.41, "iao_charge_in_the_clean_stack": 1.43}, {"atom": "Si234", "bonds_angstrom": {"N265": 1.685, "N243": 1.726, "N4": 1.746, "N244": 1.994}, "bond_angles_degrees": [101.2, 104.6, 109.7, 110.0, 114.2, 117.1], "iao_charge": 1.44, "iao_charge_in_the_clean_stack": 1.46}, {"atom": "Si217", "bonds_angstrom": {"N263": 1.72, "N242": 1.74, "N295": 1.764, "N243": 1.829}, "bond_angles_degrees": [87.0, 108.3, 111.9, 112.1, 116.7, 117.0], "iao_charge": 1.47, "iao_charge_in_the_clean_stack": 1.44}, {"atom": "H163", "bonds_angstrom": {"Ga3": 1.542}, "iao_charge": -0.15, "iao_charge_in_the_clean_stack": -0.15}, {"atom": "Si200", "bonds_angstrom": {"N287": 1.714, "N185": 1.72, "N295": 1.771, "N2": 1.773}, "bond_angles_degrees": [91.6, 98.2, 105.4, 107.1, 112.4, 134.7], "iao_charge": 1.46, "iao_charge_in_the_clean_stack": 1.4}, {"atom": "Si240", "bonds_angstrom": {"N261": 1.677, "N286": 1.681, "N244": 1.784, "N187": 1.962}, "bond_angles_degrees": [89.0, 91.5, 110.6, 117.7, 118.8, 125.8], "iao_charge": 1.43, "iao_charge_in_the_clean_stack": 1.48}, {"atom": "N243", "bonds_angstrom": {"Si234": 1.726, "Si231": 1.798, "Si217": 1.829}, "bond_angles_degrees": [85.8, 129.9, 133.8], "iao_charge": -1.07, "iao_charge_in_the_clean_stack": -1.12}], "distances_across_the_defect_angstrom": {"Si234–Si217": 3.27, "Si215–Si217": 3.81, "Si215–Si234": 4.12}, "new_bonds_angstrom": {"N187–Si240": 1.96, "Si217–N243": 1.83, "Si234–N244": 1.99}, "broken_bonds_angstrom": {"H163–Si200": 2.25, "Si240–N243": 3.21}, "largest_move_of_a_host_atom_angstrom": {"within 5 Å": 1.36, "beyond": 0.99}, "localised_orbitals": [{"eV": 2.92, "spin": "both", "filling": 0.0, "share_on_the_near_atoms": 0.7, "largest_shares": {"Si215": 0.36, "N281": 0.08, "N11": 0.07, "N255": 0.06}}], "included_correction_for_periodic_images_eV": 1.02, "near_atoms_angstrom": {"N243": [-1.12, -0.23, -0.69], "Si215": [1.86, 0.83, 0.43], "Si217": [-0.47, -1.94, -0.74], "N11": [1.2, 0.39, 1.94], "Si234": [-2.25, 0.59, 0.32], "N263": [0.73, -2.21, 0.47], "Si231": [-1.0, -0.29, -2.49], "H190": [0.16, 2.33, -1.55], "N242": [0.1, -1.59, -2.34], "Ga9": [1.0, -1.55, 2.18], "N4": [-2.15, 0.3, 2.03], "N255": [1.8, 2.45, 0.07], "Ga21": [-0.51, 1.08, 2.86], "N265": [-2.13, 2.27, 0.26], "N281": [3.27, 0.44, -0.5], "H163": [-2.5, -2.14, 0.82], "Ga3": [-2.21, -1.65, 2.25], "N295": [-1.76, -3.14, -0.86], "N261": [-2.65, -0.67, -2.91], "N244": [-4.04, 0.02, -0.36], "Si240": [-3.97, 0.03, -2.15], "Si200": [-2.48, -4.31, 0.26], "N287": [-1.55, 4.78, -0.42], "N286": [-4.53, 1.49, -2.75], "N2": [-2.24, -4.71, 1.97], "N187": [-4.95, -1.67, -2.16], "N185": [-4.09, -4.59, -0.26]}}, "change of HSE06's formation energy in a cell of twice the area, eV": 0.26, "higher_forms_without_the_electronic_search": {"r²SCAN": [{"eV_higher": 0.73, "net_spin_moment_mu_B": 0, "new_bonds_angstrom": {"Si217–N254": 1.79, "Si234–N244": 2.0}}]}}, {"charge": "+2", "formation_energy_eV": {"HSE06": -2.57, "HISS": -2.99, "r²SCAN": -1.35}, "in_HSE06": {"net_spin_moment_mu_B": 1, "atoms": [{"atom": "Si215", "bonds_angstrom": {"N255": 1.728, "N11": 1.814, "N281": 1.852}, "bond_angles_degrees": [90.6, 106.0, 125.2], "iao_charge": 1.05, "iao_charge_in_the_clean_stack": 1.43}, {"atom": "Si234", "bonds_angstrom": {"N265": 1.687, "N243": 1.711, "N4": 1.746, "N244": 1.972}, "bond_angles_degrees": [101.0, 102.5, 110.0, 110.9, 115.0, 117.7], "iao_charge": 1.44, "iao_charge_in_the_clean_stack": 1.46}, {"atom": "Si217", "bonds_angstrom": {"N263": 1.715, "N242": 1.744, "N295": 1.766, "N243": 1.812}, "bond_angles_degrees": [87.5, 107.3, 110.4, 114.7, 115.6, 117.8], "iao_charge": 1.47, "iao_charge_in_the_clean_stack": 1.44}, {"atom": "H163", "bonds_angstrom": {"Ga3": 1.543}, "iao_charge": -0.15, "iao_charge_in_the_clean_stack": -0.15}, {"atom": "Si200", "bonds_angstrom": {"N287": 1.714, "N185": 1.72, "N295": 1.767, "N2": 1.771}, "bond_angles_degrees": [91.7, 98.4, 105.3, 106.9, 112.6, 134.7], "iao_charge": 1.46, "iao_charge_in_the_clean_stack": 1.4}, {"atom": "Si240", "bonds_angstrom": {"N261": 1.676, "N286": 1.682, "N244": 1.783, "N187": 1.963}, "bond_angles_degrees": [89.2, 91.2, 110.7, 117.1, 119.5, 126.0], "iao_charge": 1.44, "iao_charge_in_the_clean_stack": 1.48}, {"atom": "N243", "bonds_angstrom": {"Si234": 1.711, "Si231": 1.782, "Si217": 1.812}, "bond_angles_degrees": [86.4, 131.9, 135.0], "iao_charge": -1.08, "iao_charge_in_the_clean_stack": -1.12}], "distances_across_the_defect_angstrom": {"Si234–Si217": 3.25, "Si215–Si217": 3.58, "Si215–Si234": 3.94}, "new_bonds_angstrom": {"N187–Si240": 1.96, "Si217–N243": 1.81, "Si234–N244": 1.97}, "broken_bonds_angstrom": {"H163–Si200": 2.24, "Si240–N243": 3.14}, "largest_move_of_a_host_atom_angstrom": {"within 5 Å": 1.33, "beyond": 0.98}, "hirshfeld_spins": {"Si215": 0.53, "N281": 0.08}, "hyperfine_couplings_MHz": [{"atom": "Si215", "isotope": "Si-29", "isotropic": -1047.7, "principal_values": [-1160.0, -992.6, -990.6]}, {"atom": "N281", "isotope": "N-14", "isotropic": 37.4, "principal_values": [33.0, 33.2, 45.9]}, {"atom": "N11", "isotope": "N-14", "isotropic": 36.3, "principal_values": [32.9, 33.2, 42.9]}, {"atom": "N255", "isotope": "N-14", "isotropic": 19.8, "principal_values": [15.7, 16.1, 27.7]}], "localised_orbitals": [{"eV": 1.34, "spin": "up", "filling": 1.0, "share_on_the_near_atoms": 0.86, "largest_shares": {"Si215": 0.44, "N255": 0.1, "N281": 0.09, "N11": 0.07}}, {"eV": 3.97, "spin": "down", "filling": 0.0, "share_on_the_near_atoms": 0.44, "largest_shares": {"Si215": 0.24, "N281": 0.04, "N11": 0.04}}], "included_correction_for_periodic_images_eV": 0.45, "near_atoms_angstrom": {"N243": [-1.2, -0.28, -0.71], "Si215": [1.66, 0.74, 0.23], "Si217": [-0.5, -1.95, -0.73], "N11": [1.19, 0.42, 1.96], "Si234": [-2.27, 0.57, 0.32], "N263": [0.67, -2.25, 0.49], "Si231": [-1.02, -0.3, -2.48], "H190": [0.17, 2.33, -1.55], "Ga9": [1.0, -1.51, 2.17], "N242": [0.07, -1.61, -2.34], "N4": [-2.15, 0.29, 2.03], "N255": [1.85, 2.45, 0.1], "Ga21": [-0.48, 1.07, 2.84], "N265": [-2.14, 2.25, 0.26], "H163": [-2.5, -2.16, 0.83], "N281": [3.35, 0.48, -0.48], "Ga3": [-2.2, -1.65, 2.26], "N295": [-1.78, -3.16, -0.87], "N261": [-2.67, -0.67, -2.93], "N244": [-4.04, 0.02, -0.36], "Si240": [-3.98, 0.02, -2.15], "Si200": [-2.48, -4.33, 0.26], "N287": [-1.56, 4.77, -0.42], "N286": [-4.54, 1.49, -2.75], "N2": [-2.24, -4.71, 1.97], "N187": [-4.95, -1.68, -2.16], "N185": [-4.1, -4.61, -0.26]}}, "change of HSE06's formation energy in a cell of twice the area, eV": 0.5, "higher_forms_without_the_electronic_search": {"r²SCAN": [{"eV_higher": 0.43, "net_spin_moment_mu_B": 1, "new_bonds_angstrom": {"Si217–N254": 1.79, "Si234–N244": 2.01}}, {"eV_higher": 1.48, "net_spin_moment_mu_B": 1, "new_bonds_angstrom": {"N11–Si234": 1.89, "Ga22–Si215": 2.67, "Si217–N254": 1.79}, "broken_bonds_angstrom": {"N11–Ga22": 3.23}}]}}, {"charge": "+1", "formation_energy_eV": {"HSE06": -0.72, "HISS": -0.83, "r²SCAN": 0.02}, "in_HSE06": {"net_spin_moment_mu_B": 0, "atoms": [{"atom": "Si215", "bonds_angstrom": {"N255": 1.73, "N11": 1.782, "N281": 1.896, "Si234": 2.603}, "bond_angles_degrees": [87.9, 89.0, 102.3, 110.9, 114.3, 149.5], "iao_charge": 1.02, "iao_charge_in_the_clean_stack": 1.43}, {"atom": "Si234", "bonds_angstrom": {"N243": 1.684, "N265": 1.687, "N4": 1.819, "Si215": 2.603}, "bond_angles_degrees": [99.0, 105.6, 108.7, 108.9, 109.2, 124.2], "iao_charge": 1.13, "iao_charge_in_the_clean_stack": 1.46}, {"atom": "Si217", "bonds_angstrom": {"N263": 1.691, "N242": 1.699, "N295": 1.723, "N254": 1.786}, "bond_angles_degrees": [90.0, 90.6, 105.1, 109.8, 122.8, 125.0], "iao_charge": 1.46, "iao_charge_in_the_clean_stack": 1.44}], "distances_across_the_defect_angstrom": {"Si215–Si234": 2.6, "Si234–Si217": 3.67, "Si215–Si217": 3.71}, "new_bonds_angstrom": {"Si215–Si234": 2.6, "Si217–N254": 1.79}, "largest_move_of_a_host_atom_angstrom": {"within 5 Å": 0.61, "beyond": 0.17}, "localised_orbitals": [{"eV": 4.41, "spin": "both", "filling": 0.0, "share_on_the_near_atoms": 0.52, "largest_shares": {"Si215": 0.17, "Si234": 0.1, "N281": 0.05, "N4": 0.05}}], "included_correction_for_periodic_images_eV": 0.12, "near_atoms_angstrom": {"Si234": [-1.26, 0.97, 0.35], "Si215": [1.34, 0.9, 0.4], "N243": [-1.8, 0.43, -1.16], "N263": [0.82, -2.22, 0.54], "Si217": [-0.08, -2.28, -0.89], "N11": [1.26, 0.46, 2.12], "N242": [0.22, -1.34, -2.27], "N4": [-1.9, 0.36, 1.94], "Si231": [-1.12, -0.28, -2.57], "Ga9": [1.08, -1.46, 2.23], "H190": [0.08, 2.32, -1.7], "N281": [2.98, 0.46, -0.44], "N255": [1.76, 2.57, 0.2], "N265": [-1.76, 2.58, 0.46], "Ga21": [-0.39, 1.13, 3.01], "Ga3": [-2.12, -1.55, 2.21], "N295": [-1.68, -2.93, -0.96], "N254": [0.59, -3.89, -1.27]}}, "change of HSE06's formation energy in a cell of twice the area, eV": -0.16, "higher_forms_without_the_electronic_search": {"r²SCAN": [{"eV_higher": 1.18, "net_spin_moment_mu_B": 0, "new_bonds_angstrom": {"N187–Si240": 1.98, "Si217–N243": 1.79, "Si234–N244": 1.95}, "broken_bonds_angstrom": {"H163–Si200": 2.22, "Si240–N243": 3.06}}, {"eV_higher": 1.22, "net_spin_moment_mu_B": 0, "new_bonds_angstrom": {"Si217–N254": 1.8, "Si234–N244": 2.04}}]}}, {"charge": "0", "formation_energy_eV": {"HSE06": 3.36, "HISS": 3.8, "r²SCAN": 3.43}, "in_HSE06": {"net_spin_moment_mu_B": 1, "atoms": [{"atom": "Si215", "bonds_angstrom": {"N255": 1.736, "N11": 1.795, "N281": 1.906, "Si234": 2.584}, "bond_angles_degrees": [87.4, 88.6, 105.2, 109.6, 114.0, 149.2], "iao_charge": 1.0, "iao_charge_in_the_clean_stack": 1.43}, {"atom": "Si234", "bonds_angstrom": {"N243": 1.694, "N265": 1.719, "N4": 1.842, "Si215": 2.584}, "bond_angles_degrees": [95.3, 100.0, 104.3, 110.2, 112.3, 129.1], "iao_charge": 1.07, "iao_charge_in_the_clean_stack": 1.46}, {"atom": "Si217", "bonds_angstrom": {"N263": 1.729, "N242": 1.753, "N295": 1.757, "N254": 1.996}, "bond_angles_degrees": [81.6, 82.5, 93.6, 106.8, 121.5, 129.8], "iao_charge": 1.2, "iao_charge_in_the_clean_stack": 1.44}], "distances_across_the_defect_angstrom": {"Si215–Si234": 2.58, "Si234–Si217": 3.29, "Si215–Si217": 3.54}, "new_bonds_angstrom": {"Si215–Si234": 2.58, "Si217–N254": 2.0}, "largest_move_of_a_host_atom_angstrom": {"within 5 Å": 0.41, "beyond": 0.15}, "hirshfeld_spins": {"Si217": 0.3, "Si234": 0.1, "N263": 0.07, "Ga3": 0.06}, "hyperfine_couplings_MHz": [{"atom": "Si217", "isotope": "Si-29", "isotropic": -276.7, "principal_values": [-339.0, -246.2, -244.8]}, {"atom": "Si215", "isotope": "Si-29", "isotropic": -131.3, "principal_values": [-142.5, -126.0, -125.3]}, {"atom": "Ga3", "isotope": "Ga-69", "isotropic": 50.2, "principal_values": [40.3, 41.0, 69.2]}, {"atom": "N263", "isotope": "N-14", "isotropic": 39.5, "principal_values": [36.7, 36.8, 44.9]}], "localised_orbitals": [{"eV": 3.15, "spin": "up", "filling": 1.0, "share_on_the_near_atoms": 0.78, "largest_shares": {"Si217": 0.27, "Si234": 0.09, "N263": 0.08, "N243": 0.07}}, {"eV": 4.87, "spin": "up", "filling": 0.0, "share_on_the_near_atoms": 0.43, "largest_shares": {"Si215": 0.12, "Si234": 0.09, "N281": 0.04, "N4": 0.03}}], "included_correction_for_periodic_images_eV": 0.0, "near_atoms_angstrom": {"Si234": [-1.24, 0.87, 0.32], "Si215": [1.34, 0.89, 0.38], "Si217": [-0.24, -2.09, -0.7], "N243": [-1.85, 0.55, -1.24], "N263": [0.93, -2.23, 0.57], "N11": [1.26, 0.46, 2.12], "N242": [0.16, -1.33, -2.23], "N4": [-1.91, 0.36, 1.95], "Si231": [-1.15, -0.26, -2.57], "H190": [0.1, 2.28, -1.75], "Ga9": [1.1, -1.47, 2.24], "N281": [3.0, 0.46, -0.45], "N265": [-1.69, 2.52, 0.47], "N255": [1.79, 2.56, 0.21], "Ga21": [-0.39, 1.12, 3.0], "Ga3": [-2.08, -1.57, 2.13], "N295": [-1.74, -2.97, -0.94], "N254": [0.56, -3.84, -1.23]}}, "change of HSE06's formation energy in a cell of twice the area, eV": -0.12}, {"charge": "−1", "formation_energy_eV": {"HSE06": 6.8, "HISS": 7.82, "r²SCAN": 6.32}, "in_HSE06": {"net_spin_moment_mu_B": 0, "atoms": [{"atom": "Si215", "bonds_angstrom": {"N255": 1.742, "N11": 1.817, "N281": 1.92, "Si234": 2.613}, "bond_angles_degrees": [86.7, 86.9, 108.4, 109.7, 113.1, 149.3], "iao_charge": 0.95, "iao_charge_in_the_clean_stack": 1.43}, {"atom": "Si234", "bonds_angstrom": {"N243": 1.72, "N265": 1.782, "N4": 1.88, "Si215": 2.613}, "bond_angles_degrees": [90.2, 92.9, 98.1, 111.2, 112.7, 135.0], "iao_charge": 1.01, "iao_charge_in_the_clean_stack": 1.46}, {"atom": "Si217", "bonds_angstrom": {"N263": 1.75, "N295": 1.768, "N242": 1.836}, "bond_angles_degrees": [99.6, 108.5, 117.7], "iao_charge": 0.95, "iao_charge_in_the_clean_stack": 1.44}], "distances_across_the_defect_angstrom": {"Si215–Si234": 2.61, "Si234–Si217": 2.67, "Si215–Si217": 3.33}, "new_bonds_angstrom": {"Si215–Si234": 2.61}, "largest_move_of_a_host_atom_angstrom": {"within 5 Å": 0.48, "beyond": 0.36}, "localised_orbitals": [{"eV": 2.64, "spin": "both", "filling": 1.0, "share_on_the_near_atoms": 0.82, "largest_shares": {"Si217": 0.22, "Si215": 0.13, "Si234": 0.1, "N243": 0.08}}], "included_correction_for_periodic_images_eV": 0.11, "near_atoms_angstrom": {"Si234": [-1.25, 0.71, 0.28], "Si215": [1.35, 0.9, 0.33], "Si217": [-0.51, -1.75, -0.44], "N243": [-1.88, 0.66, -1.32], "N263": [0.87, -2.22, 0.52], "N11": [1.25, 0.47, 2.09], "N242": [0.08, -1.32, -2.13], "N4": [-1.94, 0.36, 1.99], "Si231": [-1.17, -0.24, -2.59], "Ga9": [1.09, -1.48, 2.2], "H190": [0.16, 2.29, -1.73], "N265": [-1.63, 2.44, 0.47], "N281": [3.05, 0.48, -0.45], "N255": [1.82, 2.57, 0.2], "Ga21": [-0.4, 1.13, 2.97], "Ga3": [-2.08, -1.56, 2.09], "N295": [-1.69, -3.0, -0.85]}}, "change of HSE06's formation energy in a cell of twice the area, eV": -0.16}], "to_add_to_HSE06's_formation_energies_eV": {"with N from amorphous Si₃N₄ that is in equilibrium with the element Si": -1.57}, "agreement_of_the_functionals": {"formation_energies_of_one_sign": "4 of 5"}, "run_times": ["r²SCAN relaxation in our DFT code (298 atoms): 88 s on 16 vCPUs (AMD EPYC).", "search of the defect's forms with the learned potential PET-MAD, 2 runs (297 atoms): 517 to 663 s each on 16 vCPUs (AMD EPYC).", "r²SCAN single point with a search for lower states in our DFT code (298 atoms): 146 s on 16 vCPUs (AMD EPYC).", "r²SCAN rough single points on the proposed forms in our DFT code, 3 runs (297 atoms): 112 to 211 s each on 16 vCPUs (AMD EPYC 9755, Intel Xeon 6975P-C).", "r²SCAN relaxation in our DFT code, 22 runs (297 to 298 atoms): 12 to 23 s each on one H100.", "relaxations with a learned potential, and not DFT, 10 runs (297 atoms): 9 to 20 s each on one shared H100.", "r²SCAN single point with a search for lower states in our DFT code, 5 runs (297 atoms): 13 to 17 s each on one H100.", "HSE06 relaxation in our DFT code (298 atoms): 22 s on one H200.", "HSE06 single point with a search for lower states in our DFT code (298 atoms): 43 s on one H200.", "HSE06 relaxation in our DFT code, 10 runs (297 to 595 atoms): 18 to 121 s each on one H100.", "HSE06 single point with a search for lower states in our DFT code, 9 runs (297 atoms): 41 to 57 s each on one H100.", "HISS single point with a search for lower states in our DFT code, 5 runs (297 atoms): 56 to 70 s each on one H100.", "HISS single point with a search for lower states in our DFT code (298 atoms): 59 s on one H200.", "TASK single point with a search for lower states in our DFT code, 5 runs (297 atoms): 13 to 17 s each on one H100.", "TASK single point with a search for lower states in our DFT code (298 atoms): 153 s on 16 vCPUs (AMD EPYC).", "HSE06 relaxation in our DFT code (596 atoms): 509 s on 60 vCPUs (AMD EPYC)."]}